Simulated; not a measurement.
{"formula": "Ta4AlC3", "space_group": "P6_3/mmc", "property": "the elastic constants, and the bulk, shear and Young's moduli", "method": {"name": "small strains, starting from the crystal as relaxed in vdW-DF-cx", "program": "VASP 6.6.1", "run_in": "vdW-DF-cx", "as_run": ["VASP strained the relaxed crystal, in vdW-DF-cx."], "in_general": "The cell is strained slightly along each independent direction, its atoms are relaxed, and the elastic constants are read from the stresses, in the ground state's own method and magnetic order. The moduli are Hill's means for a dense polycrystal at 0 K. They say how a perfect crystal gives at first, and nothing of when it yields or breaks. Our DFT code, VASP or ABINIT gives the forces and stresses, and our own scripts fit the constants to them. Outside our DFT code they also relax the atoms, and they correct VASP's stress for its cutoff.", "caveats": ["Two forms have this group. This is α, of the Ti₄AlN₃ type, and β is calculated apart."]}, "notes": ["VASP strained the relaxed crystal, in vdW-DF-cx."], "caution": "Some of these results are doubtful; see the notes after them.", "structure": {"cell": {"a": 3.116, "c": 24.136}, "sites": [["Ta", "4e", 0, 0, 0.1575], ["Ta", "4f", "1/3", "2/3", 0.0551], ["Al", "2c", "1/3", "2/3", 0.25], ["C", "2a", 0, 0, 0], ["C", "4f", "1/3", "2/3", 0.608]], "relaxed_in": "vdW-DF-cx", "starting_structure": "a measured one from the Crystallography Open Database"}, "values": {"bulk_modulus_in_GPa": 247, "shear_modulus_in_GPa": 158, "Young's_modulus_in_GPa": 391}, "notes_on_the_results": {"notes": ["Elastic constants in GPa (atoms relaxed under strains of about 2%, x along a and y in the plane of a and b): C₁₁ = 460, C₁₂ = 156, C₁₃ = 153, C₃₃ = 388, C₄₄ = 181.", "A polycrystal, by Hill's mean: bulk modulus 247 GPa, shear modulus 158 GPa, Young's modulus 391 GPa, Poisson's ratio 0.24.", "A strain moves atoms by up to 0.07 Å, so a constant may depend on the strain's size."]}, "run_times": {"this_calculation": ["The learned potential PET-OMat, finite-difference Hessian to precondition DFT's relaxation, 5 runs (16 atoms): 9 to 11 s each on 4 vCPUs (Intel Xeon), summing to 49 s.", "VASP, vdW-DF-cx relaxation in a fixed cell for the elastic constants, 5 runs (16 atoms, 972 k-points): from 3.4 min to 25 min (both of those: 3 steps) on 32 vCPUs, summing to 67 min.", "VASP, vdW-DF-cx single point for the elastic constants (16 atoms, 972 k-points): 1.9 min on 32 vCPUs (AMD EPYC).", "Together these used 37 vCPU-hours."]}}